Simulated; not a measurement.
{"title": "Infrared bands before and after a step. Further dissociation, on bare α-Al₂O₃(0001): first HfCl₄ dissociates at its bond to Cl; and in this step the fragment gives Cl to the face", "sort": "further dissociation", "process": "Steps of this sort occur in chemical vapour and atomic layer deposition. These molecules and this surface are one of many combinations that were calculated for comparison, and need not be a working process.", "equation": "HfCl₃* → HfCl₂* + Cl*", "notation": "A star marks what is bound to the surface.", "surface": "bare α-Al₂O₃(0001), carrying the product of HfCl₄ → HfCl₃* + Cl*. Its Hf atom is bonded to three O of the face's own", "molecules": ["HfCl₄, hafnium tetrachloride"], "series": [{"series": "on several surfaces: first HfCl₄ dissociates at its bond to Cl; and in this step the fragment gives Cl to the face", "what_changes": "the surface", "here": "bare α-Al₂O₃(0001)"}, {"series": "on bare α-Al₂O₃(0001): first MCl₄ dissociates at its bond to Cl; and in this step the fragment gives Cl to the face", "what_changes": "the central atom M", "here": "Hf"}, {"series": "on bare α-Al₂O₃(0001): first HfL₄ dissociates at its bond to L; and in this step the fragment gives L to the face", "what_changes": "the ligand L", "here": "Cl"}, {"series": "on bare α-Al₂O₃(0001): HfCl₄ loses one Cl after another, the first as it arrives from the gas", "what_changes": "the number of ligands already lost", "here": 1}], "method": {"structures": "The slab was cut from the bulk crystal, with 4 Al–O₃–Al layers, of which the lowest is held. Its back is bare and relaxed. The cell has r²SCAN+rVV10's own lattice constants. A learned potential (or in a few steps a rule) proposed the step's product, and r²SCAN+rVV10 in our DFT code relaxed it and the surface before the step. Lower forms may exist. The periodic cell is 12.58 by 12.58 Å at 120°, with about 10 Å of vacuum along z. For this record each method relaxed all but the 35 held atoms again, in that same cell, by our quasi-Newton optimiser on VASP's forces, to 0.015 eV/Å unless a doubt says otherwise.", "dft": "Plane-wave PAW DFT in VASP 6.6.1, with a cutoff of 520 eV, the Γ point alone, Gaussian smearing of 0.01 eV, a dipole correction, and no spin unless a note says so. A value is r²SCAN+rVV10's unless it names another method.", "vibrations": "Each method's force constants are from central differences of its forces, at ±0.03 Å, or ±0.015 Å for an H on C, N, O, F or another H. Only the atoms whose positions are listed move: the added and the reacting groups, some other groups whose bond to H the step stretches, shortens or turns, and some of the atoms that hold them. The others are held in place, and atoms that a translation of the slab relates share their constants.", "bands": "A band gathers nearby modes with one assignment, and gives their summed intensity and their mean wavenumber, weighted by the intensities of r²SCAN+rVV10's modes. Another method's modes, and those with every moving H replaced by D, are matched by overlap, and left out where that is poor. Modes under 300 cm⁻¹ aren't given, nor the slab's own, nor most that are dark because like groups move out of phase. A band's coupling is the kinetic energy that the held neighbours would have as free masses, as a share of its own. It's stated from 4%, where the band is less sure, and the band is left out from 8%, or from 30% for a ligand's own motion. Some that are given still lie among the slab's own phonons, and would mix with them.", "assignments": "Our code makes the assignments, by each bond's share of the potential energy and the bends' kinetic energies. Shares are rough for bends, and for bonds in a ring or a bridge, so a name with a share under half is unsure too. “On” lists a group's bonded neighbours, and a dash says nothing of a bond's order. Symmetric and antisymmetric compare a bridge's bonds to like atoms, and otherwise the like bonds of the atom that is named first. A force constant is the Cartesian one between the bond's two atoms, along the bond, and not a valence one.", "intensities": "An intensity is the usual double-harmonic one, per mole of cells, for only the named directions of the field. The normal one is from the slope of the whole cell's dipole, so it includes the slab's screening, and is that for a field in the vacuum. The in-plane one sums both directions, from PBEsol's Born charges by perturbation theory, with no dipole correction. These are rough on so few k-points, and what their sum misses zero by is taken off the slab's own heavy atoms. "}, "known_errors": ["Against 27 measured bands of groups on oxides and nitrides, mostly as powders or films, r²SCAN+rVV10's wavenumbers (with anharmonicity for stretches of H, and otherwise harmonic) are a median 1.5% off, or 27 cm⁻¹, with 11 too high. 25 are within 6%, and the worst is 9% off. Of 24 differences of 20 cm⁻¹ or more between like bands, 19 have the right sign, and their median error is 60%. 2 more measured bands couldn't be matched with a calculated one. 1 hadn't finished, and couldn't turn the verdict. That missed our marks, which were a median of 2.5%, nine in ten within 6%, four signs in five, and differences to 50%.", "Intensities weren't checked on surfaces. In 21 measured bands of 8 small gases, r²SCAN+rVV10's are a median 18% off, and lie between 0.7 and 1.6 times the measured ones, which are themselves unsure by 10 to 20%.", "On 10 structures, letting one more shell of atoms move moved the bands above 1200 cm⁻¹ by a median of under 0.1% (at most 0.9%), and moved or split the lower ones by a median 0.7% (at most 7.4%). The former's intensities of over 10 km/mol changed by a median of under 1% (at most 87%).", "On 10 structures, a cutoff of 800 eV with finer grids (or on a metal a finer k-mesh and semicore shells) moved the bands above 1200 cm⁻¹ by a median 0.4% (at most 0.9%), and moved or split the lower ones by a median 0.2% (at most 2.1%). The former's intensities of over 10 km/mol changed by a median 3% (at most 25%).", "Wavenumbers are unscaled, and are for this one structure at rest, with its periodic images moving in phase. Overtones, Fermi resonances, line widths, temperature, other conformers and sites, and coupling to groups that are held are all left out."], "before_the_step": {"moving_atoms": "Al₇HfO₄Cl₄", "modes_given": "6 of 48", "bands": [{"assignment": "antisymmetric Al–O stretch of O on three Al and Hf", "at": "O115", "share_percent": 47, "mixed_with": "symmetric Hf–O stretch of O on three Al and Hf (24%); Al–O stretch of O on three Al and Hf (18%)", "modes": 1, "harmonic_per_cm": {"r²SCAN+rVV10": 800, "rev-vdW-DF2": 778, "PBEsol": 779}, "normal_intensity_km_per_mol": {"r²SCAN+rVV10": 44, "rev-vdW-DF2": 39, "PBEsol": 44}, "in_plane_intensity_km_per_mol": {"PBEsol": 120}, "bond_Å": {"r²SCAN+rVV10": 1.805, "rev-vdW-DF2": 1.815, "PBEsol": 1.81}, "force_constant_eV_per_Å2": 10.9}, {"assignment": "antisymmetric Al–O stretch of O on three Al and Hf", "at": "O115", "share_percent": 31, "mixed_with": "Al–O stretch of O on three Al and Hf (31%); Hf–O stretch of O on three Al and Hf (23%)", "modes": 1, "harmonic_per_cm": {"r²SCAN+rVV10": 761, "rev-vdW-DF2": 741, "PBEsol": 744}, "normal_intensity_km_per_mol": {"r²SCAN+rVV10": 94, "rev-vdW-DF2": 83, "PBEsol": 81}, "in_plane_intensity_km_per_mol": {"PBEsol": 220}, "bond_Å": {"r²SCAN+rVV10": 1.826, "rev-vdW-DF2": 1.835, "PBEsol": 1.831}, "force_constant_eV_per_Å2": 9.3}, {"assignment": "Al–O stretch of O on two Al and Hf", "at": "O125", "share_percent": 64, "mixed_with": "Al–O stretch of O on three Al and Hf (17%)", "coupling_percent": 6, "modes": 1, "harmonic_per_cm": {"r²SCAN+rVV10": 740, "rev-vdW-DF2": 721, "PBEsol": 723}, "normal_intensity_km_per_mol": {"r²SCAN+rVV10": 60, "rev-vdW-DF2": 58, "PBEsol": 51}, "in_plane_intensity_km_per_mol": {"PBEsol": 600}, "bond_Å": {"r²SCAN+rVV10": 1.783, "rev-vdW-DF2": 1.792, "PBEsol": 1.787}, "force_constant_eV_per_Å2": 12.8}, {"assignment": "Al–O stretch of O on three Al and Hf", "at": "O115 O129", "share_percent": 43, "mixed_with": "motion of the slab's own bonds (30%); antisymmetric Al–O stretch of O on two Al and Hf (17%)", "coupling_percent": 8, "modes": 1, "harmonic_per_cm": {"r²SCAN+rVV10": 696, "rev-vdW-DF2": 680, "PBEsol": 678}, "normal_intensity_km_per_mol": {"r²SCAN+rVV10": 22, "rev-vdW-DF2": 18, "PBEsol": 21}, "in_plane_intensity_km_per_mol": {"PBEsol": 470}, "bond_Å": {"r²SCAN+rVV10": 1.848, "rev-vdW-DF2": 1.855, "PBEsol": 1.852}, "force_constant_eV_per_Å2": 7.5}, {"assignment": "Hf–Cl stretch of Cl on Hf", "at": "Cl143", "share_percent": 42, "mixed_with": "motion of the slab's own bonds (24%)", "coupling_percent": 20, "modes": 2, "harmonic_per_cm": {"r²SCAN+rVV10": 384, "rev-vdW-DF2": 372, "PBEsol": 375}, "range_per_cm": [379, 392], "by_field_per_cm": {"normal": 389, "in_plane": 382}, "normal_intensity_km_per_mol": {"r²SCAN+rVV10": 26, "rev-vdW-DF2": 26, "PBEsol": 27}, "in_plane_intensity_km_per_mol": {"PBEsol": 69}, "bond_Å": {"r²SCAN+rVV10": 2.319, "rev-vdW-DF2": 2.327, "PBEsol": 2.313}, "force_constant_eV_per_Å2": 14.4}], "strongest_left_out_for_their_coupling": ["symmetric Al–O stretch of O on two Al and Hf", "Al–O stretch of O on three Al and Hf", "Al–Cl stretch of Cl on Al", "Al–Cl stretch of Cl on Al and Hf", "Al–O stretch of O on two Al and Hf"], "agreement": "rev-vdW-DF2's wavenumbers lie a mean 2.7% below r²SCAN+rVV10's, and it agrees on the order of 6 of 6 pairs of bands 20 to 200 cm⁻¹ apart. PBEsol's wavenumbers lie a mean 2.4% below r²SCAN+rVV10's, and it agrees on the order of 6 of 6 pairs of bands 20 to 200 cm⁻¹ apart.", "positions_Å": "Al101 0.81 9.80 10.02; Al110 2.68 7.71 10.50; Al111 1.77 12.51 10.51; O115 0.59 11.34 11.33; O122 -0.22 8.95 11.29; O125 3.02 11.74 11.64; O129 2.32 9.31 11.38; Al135 0.05 7.34 11.92; Al136 -0.98 11.96 11.90; Al138 3.68 10.35 10.72; Al139 2.69 15.03 12.04; Hf141 1.69 10.50 12.88; Cl142 2.68 14.96 14.16; Cl143 3.11 10.79 14.69; Cl144 -0.34 11.63 14.02; Cl145 0.75 8.22 13.92"}, "after_the_step": {"moving_atoms": "Al₉HfO₄Cl₄", "modes_given": "3 of 54", "bands": [{"assignment": "Al–O stretch of O on Al and Hf", "at": "O125", "share_percent": 62, "coupling_percent": 6, "modes": 1, "harmonic_per_cm": {"r²SCAN+rVV10": 818, "rev-vdW-DF2": 792, "PBEsol": 797}, "normal_intensity_km_per_mol": {"r²SCAN+rVV10": 67, "rev-vdW-DF2": 62, "PBEsol": 59}, "in_plane_intensity_km_per_mol": {"PBEsol": 450}, "bond_Å": {"r²SCAN+rVV10": 1.75, "rev-vdW-DF2": 1.762, "PBEsol": 1.757}, "force_constant_eV_per_Å2": 16.3}, {"assignment": "Al–O stretch of O on three Al and Hf", "at": "O115 O122 O129", "share_percent": 33, "mixed_with": "Hf–O stretch of O on Al and Hf (23%); symmetric Hf–O stretch of O on three Al and Hf (22%)", "modes": 1, "harmonic_per_cm": {"r²SCAN+rVV10": 758, "rev-vdW-DF2": 734, "PBEsol": 737}, "normal_intensity_km_per_mol": {"r²SCAN+rVV10": 23, "rev-vdW-DF2": 15, "PBEsol": 15}, "in_plane_intensity_km_per_mol": {"PBEsol": 34}, "bond_Å": {"r²SCAN+rVV10": 1.853, "rev-vdW-DF2": 1.865, "PBEsol": 1.86}, "force_constant_eV_per_Å2": 6.9}, {"assignment": "Hf–O stretch of O on Al and Hf", "at": "O125", "share_percent": 47, "mixed_with": "antisymmetric Al–O stretch of O on three Al and Hf (20%); Al–O stretch of O on three Al and Hf (20%)", "coupling_percent": 6, "modes": 1, "harmonic_per_cm": {"r²SCAN+rVV10": 676, "rev-vdW-DF2": 656, "PBEsol": 661}, "normal_intensity_km_per_mol": {"r²SCAN+rVV10": 51, "rev-vdW-DF2": 72, "PBEsol": 82}, "in_plane_intensity_km_per_mol": {"PBEsol": 360}, "bond_Å": {"r²SCAN+rVV10": 1.916, "rev-vdW-DF2": 1.927, "PBEsol": 1.919}, "force_constant_eV_per_Å2": 22.1}], "strongest_left_out_for_their_coupling": ["antisymmetric Al–O stretch of O on three Al and Hf", "Al–O stretch of O on three Al and Hf", "antisymmetric Hf–O stretch of O on three Al and Hf", "Al–Cl stretch of Cl on Al", "Al–Cl stretch of Cl on Al and Hf"], "agreement": "rev-vdW-DF2's wavenumbers lie a mean 3.1% below r²SCAN+rVV10's, and it agrees on the order of 3 of 3 pairs of bands 20 to 200 cm⁻¹ apart. PBEsol's wavenumbers lie a mean 2.5% below r²SCAN+rVV10's, and it agrees on the order of 3 of 3 pairs of bands 20 to 200 cm⁻¹ apart.", "positions_Å": "Al101 0.92 9.82 10.00; Al108 -1.78 9.35 10.51; Al110 2.64 7.69 10.37; Al111 1.65 12.52 10.36; O115 0.75 11.32 11.46; O122 -0.17 8.93 11.43; O125 2.93 9.71 13.64; O129 2.28 9.28 11.31; Al135 -0.03 7.18 11.86; Al136 -0.92 11.97 11.91; Al137 4.45 5.71 12.05; Al138 3.85 9.11 12.27; Al139 2.70 15.02 11.99; Hf141 1.15 9.84 12.95; Cl142 2.79 14.90 14.10; Cl143 0.29 7.74 14.04; Cl144 -0.46 11.47 14.08; Cl145 4.38 5.97 14.15"}, "run_times": ["r²SCAN+rVV10 relaxation in VASP, after a rough warm-up in PBEsol, 2 runs (145 atoms): 1,448 to 1,775 s each on 32 vCPUs (AMD EPYC).", "r²SCAN+rVV10 force constants and dipole derivatives by finite differences in VASP, after a rough warm-up in PBEsol, 18 runs (145 atoms): 1,439 to 7,261 s each on 32 vCPUs (AMD EPYC, Intel Xeon).", "rev-vdW-DF2 relaxation in VASP, after a rough warm-up in PBEsol, 2 runs (145 atoms): 1,646 to 2,136 s each on 16 vCPUs (AMD EPYC).", "rev-vdW-DF2 force constants and dipole derivatives by finite differences in VASP, after a rough warm-up in PBEsol, 15 runs (145 atoms): 1,186 to 9,676 s each on 16 vCPUs (AMD EPYC, Intel Xeon).", "PBEsol relaxation in VASP, after a rough warm-up in PBEsol, 2 runs (145 atoms): 998 to 1,524 s each on 16 vCPUs (AMD EPYC).", "PBEsol force constants and dipole derivatives by finite differences in VASP, after a rough warm-up in PBEsol, 15 runs (145 atoms): 675 to 6,121 s each on 16 vCPUs (AMD EPYC, Intel Xeon).", "PBEsol Born charges by perturbation theory in VASP, after a rough warm-up in PBEsol, 2 runs (145 atoms): 4,843 to 6,889 s each on 16 vCPUs (AMD EPYC)."]}